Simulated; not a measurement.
{"formula": "YBiTeO6", "space_group": "P-31c", "property": "elastic stiffness", "method": {"name": "r²SCAN, from the stresses under strains of about 1% with the atoms relaxed, at 0 K", "program": "dft", "known_error": "In our tests of r²SCAN on semiconductors and insulators without moments, the bulk modulus was typically 6% from the measured one (167 crystals), and the shear modulus 4%, mostly too high (57)."}, "notes": ["The constants are the independent ones, in Voigt's notation, with x along a and y in the plane of a and b.", "The first three moduli are a polycrystal's, as Hill's means of Reuss's and Voigt's bounds, and they give the sound speeds and the Debye temperature. The hydrostatic bulk modulus is a single crystal's, in the limit of zero pressure. The minimum conductivity is Cahill's estimate of what vibrations alone would carry in the same solid fully disordered, at high temperature, and isn't the crystal's.", "An elastically stable crystal can still have unstable vibrations.", "The values leave out spin–orbit coupling.", "The remaining notes are on the crystal's structure and ground state.", "With spin–orbit coupling a gap in r²SCAN is usually too narrow, so it needn't be nearer the real one than the gap without."], "structure": {"cell": {"a": 5.591, "c": 9.497}, "sites": [["Y", "2c", "1/3", "2/3", 0.25], ["Bi", "2b", 0, 0, 0], ["Te", "2d", "2/3", "1/3", 0.25], ["O", "12i", 0.0435, 0.3811, 0.6365]], "relaxed_in": "r²SCAN", "starting_structure": "a calculated one from the Alexandria database"}, "values": {"bulk_modulus_GPa": 129, "shear_modulus_GPa": 59.8, "young_modulus_GPa": 155, "poisson_ratio": 0.3, "elastically_stable": true, "elastic_constants_GPa": {"C11": 253, "C12": 124, "C13": 91.4, "C33": 129, "C44": 69.8, "C15": 12.0}, "density_g_per_cm3": 6.74, "hydrostatic_bulk_modulus_GPa": 119, "bulk_modulus_bounds_GPa": [119, 139], "shear_modulus_bounds_GPa": [57.0, 62.7], "universal_anisotropy_index": 0.67, "bulk_over_shear_modulus": 2.15, "young_moduli_along_x_y_z_GPa": [166, 166, 84.8], "linear_compressibilities_along_x_y_z_per_TPa": [1.18, 1.18, 6.07], "longitudinal_sound_speed_km_per_s": 5.56, "transverse_sound_speed_km_per_s": 2.98, "mean_sound_speed_km_per_s": 3.33, "debye_temperature_K": 408, "minimum_lattice_thermal_conductivity_W_per_m_K": 1.1}, "ground_state": {"method": "r²SCAN", "program": "dft", "energy_above_hull_meV_per_atom": 94, "magnetic_order": "none"}, "notes_on_the_results": {"notes": ["The remaining notes are on the crystal's structure and ground state.", "Without spin–orbit coupling, a wide gap in r²SCAN of an oxide of Bi is typically within about 10% of the measured edge of absorption."]}, "run_times": {"this_property": ["r²SCAN relaxation in a fixed cell for the elastic constants, 5 runs (18 atoms, 75 k-points): from 9 s (2 steps) to 16 s (6 steps) on 16 vCPUs (AMD EPYC), summing to 66 s."]}}